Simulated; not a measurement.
{"formula": "K5Ti3F14", "space_group": "P4/mnc", "property": "relaxed structure and formation energy", "method": {"name": "r²SCAN+U (U = 1.4 eV on Ti)", "program": "dft", "known_error": "On oxides and halides with a U in our tests, it missed measured formation enthalpies by 0.03 eV per atom and volumes by 1% on average. Its competing phases and elements may have used any of our builds. Put on one zero, their energies agreed within 0.13 meV per atom in nine of ten, but about one magnetic run in fifty ended in another state."}, "notes": ["The hull is built from a list of measured and predicted phases of these elements, in the same method. Most of those were relaxed by a learned potential and then loosely by DFT, which in a few left the potential's cell as it was.", "The energies of the metals with a U, and of O₂, F₂ and Cl₂, each have a shift that is fitted to measured formation enthalpies.", "In our tests on fluorides of Cr and Co, the method favoured the metal's higher valence by about 0.2 eV per metal atom, which bears on the energy above the hull.", "A label such as K1 counts that element's sites, in the structure's order.", "The formation energy is relative to bcc K, Ti's fitted energy and F₂'s fitted energy.", "Our list of phases has no other structure of this formula, so none was compared.", "In our tests on five chlorides and bromides, the gap in r²SCAN with a U was up to 1.5 eV too narrow. We have tested no fluoride, whose gap may be several eV too narrow.", "r²SCAN+U can choose the wrong magnetic order, or give one to a crystal that really has none.", "A U can give moments to a compound with one d electron that really has none, as it does the metal SrVO₃, and VO₂, whose ions really pair."], "caution": "Some of these results are doubtful; see the notes after them.", "values": {"formation_energy_eV_per_atom": -3.464, "energy_above_hull_meV_per_atom": 0, "band_gap_eV": 1.87, "gap_is_direct": true, "least_direct_gap_eV": 1.87, "density_g_per_cm3": 2.89, "volume_Å3_per_atom": 15.81, "magnetic_order": "ferromagnetic", "kind_of_order_is_decided_in_this_method": false, "net_moment_μB_per_formula_unit": 3.0, "dimensions_of_bonding": 3, "is_polar": false, "nearest_neighbours_Å": {"Ti–F": 1.93, "K–F": 2.57}, "neighbours": {"K1": "8 F at 2.84 Å [distorted KF₈ cube]", "K2": "8 F (4 at 2.57, 2 at 2.93 and 2 at 3.10 Å) [2 more F at 3.67 Å]", "Ti1 and Ti2": "6 F at 1.93 to 2.03 Å [TiF₆ octahedron, angles 86 to 94°]", "F1": "1 Ti at 1.93 Å and 4 K at 2.93 Å", "F2": "2 Ti at 2.01 and 2.03 Å (146° apart) and 2 K at 3.10 Å", "F3": "1 Ti at 1.96 Å and 3 K (2 at 2.57 and 1 at 2.84 Å)"}, "shortest_distances_of_other_pairs_Å": {"K–Ti": 3.73, "Ti–Ti": 3.87, "K–K": 3.91}, "lowest_mixture_of_other_formulas": [{"formula": "KTiF4", "space_group": "Pnma", "share_of_atoms": 0.545, "formation_energy_eV_per_atom": -3.549, "structure_is_from": "the Materials Project"}, {"formula": "K3TiF6", "space_group": "P2_1/c", "share_of_atoms": 0.455, "formation_energy_eV_per_atom": -3.361, "structure_is_by_analogy": true}], "energy_above_that_mixture_meV_per_atom": 0}, "structure": {"cell": {"a": 7.744, "c": 11.601}, "sites": [["K", "2a", 0, 0, 0], ["K", "8g", 0.2143, 0.7143, 0.25], ["Ti", "2b", 0, 0, 0.5], ["Ti", "4c", 0, 0.5, 0], ["F", "4e", 0, 0, 0.3336], ["F", "8h", 0.2514, 0.576, 0], ["F", "16i", 0.0458, 0.3206, 0.1147]], "relaxed_in": "r²SCAN+U (U = 1.4 eV on Ti)", "before_relaxation": {"source": "a calculated one from the Materials Project", "space_group": "P4/mnc", "cell": {"a": 7.71, "c": 11.596}, "sites": [["K", "2a", 0, 0, 0], ["K", "8g", 0.2128, 0.7128, 0.25], ["Ti", "2b", 0, 0, 0.5], ["Ti", "4c", 0, 0.5, 0], ["F", "4e", 0, 0, 0.3326], ["F", "8h", 0.2506, 0.5772, 0], ["F", "16i", 0.048, 0.3207, 0.1146]]}}, "notes_on_the_results": {"notes": ["DFT reaches this structure both by itself and after a learned potential has taken the relaxation's first steps. No distortion of lower symmetry was looked for, except any that an order of spins or orbitals brings, so the crystal may be unstable against one.", "Through its 6 F, Ti1 shares corners with 4 Ti (Ti–F–Ti 146°). Through its 6 F, Ti2 shares corners with 2 Ti (Ti–F–Ti 146°). That count leaves out K.", "The relaxed crystal is itself among the listed phases, one from the Materials Project, and the Materials Project or the COD lists a sample in its space group.", "The magnetic order is undecided, since the lowest states are too close to rank with confidence.", "Occupations of the d shells' natural orbitals, out of 1 for each spin, with U = 1.4 eV on Ti: Ti1, majority 0.98, 0.20, 0.15, 0.11 × 2 and minority 0.18, 0.15, 0.09 × 2, 0.06; Ti2, majority 0.98, 0.20, 0.17, 0.10 × 2 and minority 0.18, 0.16, 0.10, 0.08, 0.07.", "The electrons with a U may settle in several states, and this is the lowest that a search found in this cell.", "The band gap is direct, at M. Both edges of the gap belong to the majority spin."]}, "run_times": {"relaxation_and_ground_state": ["The learned potential PET-MAD, first guess at the structure, which DFT may not use (44 atoms): 22 s on 4 vCPUs (AMD EPYC).", "r²SCAN+U single point, 20 runs (spin-polarised): from 14 s (44 atoms, 8 k-points, light settings) to 67 s (88 atoms, 32 k-points) on 16 vCPUs (AMD EPYC), summing to 8.2 min.", "r²SCAN+U single point, 11 runs (44 atoms, 8 k-points, light settings): from 15 s to 36 s (spin-polarised) on 4 vCPUs (AMD EPYC), summing to 5.2 min.", "r²SCAN+U search for the lowest filling of the orbitals, 3 runs (44 atoms, 4 k-points, spin-polarised, light settings): 24 s to 5.0 min each on 4 vCPUs (AMD EPYC), summing to 10 min.", "r²SCAN+U relaxation, 2 runs (44 atoms, spin-polarised): 20 s (8 k-points, 4 steps) and 36 s (18 k-points, 7 steps) on 16 vCPUs (AMD EPYC).", "r²SCAN+U single point with band energies, 2 runs (44 atoms, 64 k-points, spin-polarised): 34 s (bands at 11 k-points) and 41 s (bands at 26 k-points) on 16 vCPUs (AMD EPYC).", "Together these used 3.8 vCPU-hours."]}}